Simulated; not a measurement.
{"formula": "ScMnAu4", "space_group": "P4/mmm", "property": "orbital make-up of the electronic states", "method": {"name": "r²SCAN, with Löwdin's projections of the states", "program": "our DFT code", "known_error": "In our tests on 61 crystals, our DFT code and VASP agreed within 0.05 eV on a centre and 1 point on a share nine times in ten, but another choice of orbitals often changes a share by 10 to 60% of itself, and typically moves a centre by 0.1 eV, or by 0.3 for an early metal's d and 0.7 for a metal's p."}, "notes": ["Our DFT code projects the states on free atoms' orbitals, made orthogonal by Löwdin's method, and our own script averages over energy, so counts and shares are approximate.", "A shell's centre is the mean energy of the middle 80% of its filled states, over all its element's atoms, and its marks are the means around their 10% and 90% points. Its count includes its share of the bonds, so a formally empty shell has one too.", "Energies are from the Fermi level, and states are counted down to −12 eV, or −17 for Sc 3d. A shell may have gaps between its marks, so its centre is a mean and needn't be a level. Weight in a distant band can pull a mark far out, and the centre too.", "Densities of states are of both spins, and are converged to about 5%, except beside narrow peaks and in dips. Those at the Fermi level are averaged over about 0.1 eV, so beside a steep edge they take in its tail.", "The d shell of Sc is wide enough to take in part of the neighbours' states, so its weight in the filled states and at the Fermi level can be too high.", "These states are calculated without spin–orbit coupling, which would split Au 5d.", "The remaining notes are on the crystal's structure and ground state.", "r²SCAN can give a metal moments that are too large, or that the real one lacks, and can choose the wrong order."], "caution": "Some of these results are doubtful; see the notes after them.", "values": {"filled_shells": {"Sc 3d": {"electrons_per_atom": 1.9, "centre_eV": -2.89, "lower_mark_eV": -6.4, "upper_mark_eV": -0.4}, "Mn 3d": {"electrons_per_atom": 5.5, "centre_eV": -3.36, "lower_mark_eV": -5.4, "upper_mark_eV": -1.8}, "Au 5d": {"electrons_per_atom": 9.7, "centre_eV": -4.92, "lower_mark_eV": -6.4, "upper_mark_eV": -3.2}}, "states_at_the_fermi_level_per_eV_per_atom": 0.35, "mean_states_per_eV_per_atom_in_ranges_from_the_fermi_level": {"−1.5 to 0 eV": 0.33, "−0.3 to 0 eV": 0.32, "0 to 0.3 eV": 0.38, "0 to 1.5 eV": 0.44}, "shares_at_the_fermi_level_percent": {"Sc 3d": 30, "Mn 3d": 11, "Au 5d": 9, "the rest": 51}, "states_at_the_fermi_level_per_eV_per_atom_of_its_element": {"Sc 3d": 0.62, "Mn 3d": 0.23, "Au 5d": 0.047}}, "structure": {"cell": {"a": 3.497, "c": 8.646}, "sites": [["Sc", "1a", 0, 0, 0], ["Mn", "1d", 0.5, 0.5, 0.5], ["Au", "2g", 0, 0, 0.3403], ["Au", "2h", 0.5, 0.5, 0.1681]], "relaxed_in": "r²SCAN", "starting_structure": "a calculated one from the Open Quantum Materials Database"}, "ground_state": {"method": "r²SCAN", "program": "our DFT code", "energy_above_hull_meV_per_atom": 18, "magnetic_order": "antiferromagnetic"}, "notes_on_the_results": {"notes": ["Within 1.5 eV of the Fermi level the density of states, per eV and atom and averaged over about 0.1 eV, is highest (0.89) at the upper end of that range. Within 1.5 eV of the Fermi level it is lowest (0.28) at −0.40 eV.", "The rest of the states lies in shells that aren't named, such as most elements' outer s, or in no orbital, as between the atoms. At the Fermi level it is so large that the named shells are a poor description. Most metals' empty p shells aren't projected on, so their neighbours' counts and shares take in part of that weight."]}, "run_times": {"this_property": ["Our DFT code, r²SCAN single point with density of states (12 atoms, 300 k-points, 1,444-point k-mesh for the density of states, spin-polarised): 34 s on 16 vCPUs (AMD EPYC)."]}}